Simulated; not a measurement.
{"formula": "Gd2ZnSb4", "space_group": "P-4m2", "property": "Mössbauer parameters", "of": {"nucleus": "121Sb"}, "method": {"name": "r²SCAN+rVV10", "program": "dft", "known_error": "In our tests its isomer shifts missed 16 measured ones by 0.5 mm/s on average, and its quadrupole couplings missed 83 measured ones of various elements, three of them Sb's, by 10% in the median."}, "notes": ["The parameters are for atoms at rest. Velocities are for the γ ray of 37.13 keV. The coupling is eQVzz, for the ground level's tabulated quadrupole moment Q of −543 mb (Stone, IAEA, INDC(NDS)-0833, 2021). A site's number counts its element's sites in the structure's order.", "The hyperfine field rests on the calculated magnetic order, leaves out its orbital and dipolar parts, and isn't given as a value. At Sb in Pd₂MnSb it was 15% too large (Phys. Rev. C 13, OSTI 7362589).", "The isomer shift is against InSb, from the density at the nucleus by a straight line that is fitted to the measured shifts of 16 sites. In our tests that line put InSb itself at +0.47 mm/s, and not at zero. How well it ranks similar crystals hasn't been tested.", "Spin–orbit coupling is left out, which can move the gradients at and beside Gd and Sb. In our tests it moved some heavy elements' by next to nothing, and Bi's in Bi₂Se₃ by over half.", "The gradients are those of the magnetic state, whose order, uneven filling of the orbitals or slight distortion can give a site a gradient or an asymmetry that the structure's symmetry forbids.", "A range runs over a site's atoms, which the magnetic state makes differ."], "caution": "The crystal's structure or ground state is in some doubt; see the notes after the results.", "structure": {"cell": {"a": 4.299, "c": 9.934}, "sites": [["Gd", "2g", 0, 0.5, 0.2507], ["Zn", "1a", 0, 0, 0], ["Sb", "1c", 0.5, 0.5, 0.5], ["Sb", "1d", 0, 0, 0.5], ["Sb", "2g", 0, 0.5, 0.8452]], "relaxed_in": "r²SCAN+rVV10", "starting_structure": "a calculated one, made by putting other elements into a structure from the Materials Project or the Crystallography Open Database and relaxing it with the learned potential PET-OMat"}, "values": {"sites": {"Sb1": {"isomer_shift_mm_per_s": -1.08, "quadrupole_coupling_mm_per_s": 16.28, "Vzz_1e21_V_per_m2": -37.1, "asymmetry": 0.0, "Vzz_axis": "along c", "contact_hyperfine_field_T": null}, "Sb2": {"isomer_shift_mm_per_s": {"from": -1.1, "to": -1.09}, "quadrupole_coupling_mm_per_s": 15.19, "Vzz_1e21_V_per_m2": -34.7, "asymmetry": 0, "Vzz_axis": "along c", "contact_hyperfine_field_T": null}, "Sb3": {"isomer_shift_mm_per_s": 0.97, "quadrupole_coupling_mm_per_s": 7.89, "Vzz_1e21_V_per_m2": -18.0, "asymmetry": 0.47, "Vzz_axis": "at right angles to c", "contact_hyperfine_field_T": null}}, "mean_isomer_shift_mm_per_s": -0.06}, "ground_state": {"method": "r²SCAN+rVV10", "program": "dft", "energy_above_hull_meV_per_atom": 0, "magnetic_order": "antiferromagnetic"}, "notes_on_the_results": {"notes": ["At Sb1 the calculation gives a contact hyperfine field of zero.", "At Sb2 the calculation gives a contact hyperfine field of size 0.0 to 9.2 T.", "At Sb3 the calculation gives a contact hyperfine field of size 1.5 T.", "By Löwdin's projections, Sb1's valence shell holds 1.65 s and 3.39 p electrons, of which the p orbital along the axis of Vzz holds 1.39 electrons, and the two across it 1.00 each on average; Sb2's valence shell holds 1.65 s and 3.37 p electrons, of which the p orbital along the axis of Vzz holds 1.37 electrons, and the two across it 1.00 each on average; Sb3's valence shell holds 1.62 s and 4.00 p electrons, of which the p orbital along the axis of Vzz holds 1.38 electrons, and the two across it 1.31 each on average. These counts move charge from anions to cations, so they compare only between sites with like neighbours, and to about 0.03 electron. In our tests such counts followed large changes of a gradient, but not always those of about 10%. In a few test crystals an s electron was worth about −19 mm/s of shift, and a p electron +1.", "The remaining notes are on the crystal's structure and ground state.", "r²SCAN+rVV10 can choose the wrong magnetic order in a metal."]}, "run_times": {"this_property": ["r²SCAN+rVV10 single point with electric field gradients, 2 runs (28 atoms, spin-polarised): 56 s (150 k-points) and 2.9 min (5×5×5 k-mesh) on 16 vCPUs (AMD EPYC).", "r²SCAN+rVV10 single point (28 atoms, 128 k-points, spin-polarised): 4.1 min on 16 vCPUs (Intel Xeon).", "Together these used 2.1 vCPU-hours."]}}